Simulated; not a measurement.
{"formula": "LaTi2Ni2", "space_group": "I4/mmm", "property": "plasma frequency and Fermi velocity", "method": {"name": "r²SCAN", "program": "The DFT code and BoltzTraP2 26.3.1", "known_error": "In our tests on 28 metals, its plasma frequencies missed the measured ones by 13% in the median and were mostly too high, most of all in the magnets Fe and FeSn, at 1.7 and 2.6 times the measured."}, "notes": ["BoltzTraP2 interpolated the bands from 210 irreducible k-points. The sums over the Fermi surface are at 300 K, without spin–orbit coupling. The plasma frequency is Drude's, unscreened. All electrons are taken to have one mean free path λ, which isn't calculated. Correlations that make electrons heavier are left out."], "structure": {"cell": {"a": 4.27, "c": 10.006}, "sites": [["La", "2a", 0, 0, 0], ["Ti", "4d", 0, 0.5, 0.25], ["Ni", "4e", 0, 0, 0.3754]], "relaxed_in": "r²SCAN", "starting_structure": "a calculated one from the Alexandria database"}, "values": {"plasma_frequency_eV": 4.21, "rms_fermi_velocity_1e5_m_per_s": 4.01, "resistivity_times_mean_free_path_1e-16_ohm_m2": 11.4, "lowest_plasma_frequency_eV": 3.89, "highest_plasma_frequency_eV": 4.36, "resistivity_times_mean_free_path_along_best_axis_1e-16_ohm_m2": 10.7, "resistivity_times_mean_free_path_along_worst_axis_1e-16_ohm_m2": 13.0}, "ground_state": {"method": "r²SCAN", "program": "dft", "energy_above_hull_meV_per_atom": 109, "magnetic_order": "none"}, "notes_on_the_results": {"notes": ["The plasma frequency is 4.36 eV in the ab plane and 3.89 along c, with a root mean square of 4.21. On their own k-mesh, these sums have 0.77 states per eV and atom at the Fermi level.", "The resistivity times λ is 10.7 × 10⁻¹⁶ Ω m² in the ab plane and 13.0 along c, with a harmonic mean of 11.4."]}, "run_times": {"this_property": ["r²SCAN single point with band energies, 3 runs (5 atoms, 512 k-points): from 10 s (bands at 89 k-points) to 41 s (bands at 320 k-points) on 4 vCPUs, summing to 64 s.", "BoltzTraP2, band interpolation and Boltzmann transport, 2 runs (5 atoms, 4 bands): 3 s (89 irreducible k-points) and 4 s (210 irreducible k-points) on 4 vCPUs (Intel Xeon).", "Together these used 4.7 vCPU-minutes."]}}